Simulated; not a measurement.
{"formula": "Ir2CuAl8", "space_group": "Immm", "property": "relaxed structure and formation energy", "method": {"name": "r²SCAN", "program": "dft", "known_error": "On alloys and other crystals with few anions or none in our tests, it missed measured formation enthalpies by 0.05 eV per atom and volumes by 1.5% on average. Its competing phases and elements may have used any of our builds. Put on one zero, their energies agreed within 0.13 meV per atom in nine of ten, but about one magnetic run in fifty ended in another state."}, "notes": ["A learned potential took the relaxation's first steps, and DFT finished it. No distortion of lower symmetry was looked for, except any that an order of spins or orbitals brings, so the crystal may be unstable against one.", "The values with spin–orbit coupling rest on a further run, with no atom moved. All the others leave it out.", "The hull is built from a list of measured and predicted phases of these elements, in the same method. Most of those were relaxed by a learned potential and then loosely by DFT, which in a few left the potential's cell as it was.", "In our tests the cohesive energies of 22 transition metals missed by 0.4 eV per atom on average, and a compound carries its elements' errors in proportion.", "The states at the Fermi level are averaged over about 0.1 eV.", "A label such as Al1 counts that element's sites, in the structure's order.", "The formation energy is relative to fcc Ir, fcc Cu and fcc Al.", "Our list of phases has no other structure of this formula, so none was compared."], "values": {"formation_energy_eV_per_atom": -0.505, "energy_above_hull_meV_per_atom": 93, "cohesive_energy_eV_per_atom": 4.77, "band_gap_eV": 0.0, "states_at_fermi_level_per_eV_per_atom": 0.18, "unenhanced_sommerfeld_coefficient_mJ_per_K2_per_mol_of_atoms": 0.42, "density_g_per_cm3": 6.71, "volume_Å3_per_atom": 14.94, "magnetic_order": "none", "formation_energy_with_spin_orbit_eV_per_atom": -0.498, "band_gap_with_spin_orbit_eV": 0.0, "states_at_fermi_level_with_spin_orbit_per_eV_per_atom": 0.18, "dimensions_of_bonding": 3, "is_polar": false, "nearest_neighbours_Å": {"Cu–Al": 2.48, "Ir–Al": 2.57}, "neighbours": {"Ir": "10 Al at 2.57 to 2.73 Å and 1 Cu at 2.83 Å", "Cu": "8 Al (4 at 2.48 and 4 at 2.76 Å) and 2 Ir at 2.83 Å", "Al1": "2 Ir at 2.57 Å and 7 Al (1 at 2.63, 4 at 2.64 and 2 at 2.89 Å)", "Al2": "2 Cu at 2.48 Å, 2 Ir at 2.58 Å and 9 Al at 2.65 to 3.10 Å", "Al3": "3 Ir (1 at 2.59 and 2 at 2.73 Å), 9 Al at 2.64 to 3.24 Å and 1 Cu at 2.76 Å"}, "lowest_mixture_of_other_formulas": [{"formula": "IrAl3", "space_group": "P6_3/mmc", "share_of_atoms": 0.727, "formation_energy_eV_per_atom": -0.742, "structure_is_from": "the Materials Project"}, {"formula": "CuAl2", "space_group": "Fm-3m", "share_of_atoms": 0.273, "formation_energy_eV_per_atom": -0.211, "structure_is_from": "the Materials Project"}], "energy_above_that_mixture_meV_per_atom": 93}, "structure": {"cell": {"a": 4.203, "b": 7.765, "c": 10.073}, "sites": [["Ir", "4i", 0, 0, 0.2805], ["Cu", "2a", 0, 0, 0], ["Al", "4h", 0, 0.1693, 0.5], ["Al", "4j", 0.5, 0, 0.1315], ["Al", "8l", 0, 0.2915, 0.1563]], "relaxed_in": "r²SCAN", "before_relaxation": {"source": "a calculated one from the Alexandria database", "space_group": "Immm", "cell": {"a": 4.259, "b": 7.857, "c": 10.075}, "sites": [["Ir", "4i", 0, 0, 0.2778], ["Cu", "2a", 0, 0, 0], ["Al", "4h", 0, 0.1676, 0.5], ["Al", "4j", 0.5, 0, 0.1312], ["Al", "8l", 0, 0.2938, 0.1552]]}}, "notes_on_the_results": {"notes": ["No moments survive from a start with parallel spins."]}, "run_times": {"relaxation_and_ground_state": ["The learned potential PET-MAD, first guess at the structure, which DFT may not use (11 atoms): 24 s on 4 vCPUs (Intel Xeon).", "r²SCAN single point, 3 runs (11 atoms): from 8 s (540 k-points) to 20 s (288 k-points, light settings) on 4 vCPUs, summing to 41 s.", "r²SCAN single point (11 atoms, 288 k-points, spin-polarised, light settings): 11 s on 16 vCPUs (Intel Xeon).", "r²SCAN relaxation, 2 runs (11 atoms): 9 s (288 k-points, 6 steps) and 9 s (540 k-points, 5 steps) on 16 vCPUs (AMD EPYC).", "r²SCAN single point with band energies (11 atoms, 288 k-points, bands at 244 k-points): 6 s on 16 vCPUs (AMD EPYC).", "r²SCAN single point with density of states (11 atoms, 135 k-points, 1,080-point k-mesh for the density of states): 13 s on 16 vCPUs (Intel Xeon).", "r²SCAN+SOC single point with density of states (11 atoms, 135 k-points, 1,080-point k-mesh for the density of states): 54 s on 16 vCPUs (Intel Xeon).", "Together these used 32 vCPU-minutes."]}}